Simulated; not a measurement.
{"formula": "LiNbS2", "space_group": "P6_3/mmc", "property": "lattice thermal conductivity", "of": {"temperature_K": 600}, "method": {"name": "the phonons' Boltzmann equation with three-phonon, four-phonon and isotope scattering, and wave-like tunnelling between branches, on forces from r²SCAN", "program": "The DFT code, phono3py 4.13 and FourPhonon 1.3, with our own scripts for the force constants", "known_error": "In our test of r²SCAN near 300 K on 7 crystals with such strongly damped phonons, it was typically a factor of 1.4 from the measured value, and mostly too low."}, "notes": ["The conductivity is a mean over directions, for the perfect lattice as it is at 0 K, whether or not that survives to this temperature.", "The force constants were fitted to the forces in 78 randomly displaced supercells, with Born charges found by perturbation theory with r²SCAN.", "The strongest bonds set the cubic forces' share, which says little of a loosely held atom.", "The carriers' medians are weighted by the heat that each mode carries, and that of the free path needn't be the product of the other two. These medians follow whichever modes still carry the heat, so more scattering can raise them.", "The carriers' speed along a direction is only its part that way, and the figures that name no direction are of the mean.", "Branches are counted from the lowest at each wavevector.", "The phonons' mesh has 1,445 wavevectors, and a listed mode's share of the heat is that of all its equivalent wavevectors together. The modes nearest Γ also stand for the longer waves that the mesh misses, so their shares, and those of the lowest frequencies, depend on the mesh.", "Tunnelling between branches is in the conductivity, and is left out of the shares of the heat and of the medians.", "Wavevectors q are in the reciprocal axes of the conventional cell."], "caution": "Some of these results are doubtful; see the notes after them.", "structure": {"cell": {"a": 3.371, "c": 12.891}, "sites": [["Li", "2a", 0, 0, 0], ["Nb", "2b", 0, 0, 0.25], ["S", "4f", "1/3", "2/3", 0.1281]], "relaxed_in": "r²SCAN", "starting_structure": "a measured one from the Crystallography Open Database"}, "values": {"conductivity_W_per_m_K": 6.2, "conductivity_by_axis_W_per_m_K": {"a": 8.6, "b": 8.6, "c": 1.3}, "isotopically_pure_conductivity_W_per_m_K": 6.2, "conductivity_in_100_nm_grains_W_per_m_K": 5.1, "conductivity_by_axis_within_one_100_nm_grain_W_per_m_K": {"a": 7.0, "b": 7.0, "c": 1.1}, "frequency_below_which_heat_is_carried_in_100_nm_grains_cm-1": {"50%": 138, "90%": 177}, "percent_of_heat_by_the_lowest_three_branches_in_100_nm_grains": 52, "lattice_thermal_diffusivity_mm2_per_s": 2.5, "isochoric_heat_capacity_MJ_per_m3_K": 2.51, "heat_carriers": {"median_free_path_nm": 14, "median_speed_km_per_s": 3.3, "median_lifetime_ps": 5.1, "percent_of_heat_capacity_that_carries_half_the_heat": 3.5}, "heat_carriers_along_the_best_direction": {"median_speed_km_per_s": 2.9, "median_lifetime_ps": 5.1, "percent_of_heat_capacity_that_carries_half_the_heat": 2.2}, "heat_carriers_along_the_worst_direction": {"median_speed_km_per_s": 1.7, "median_lifetime_ps": 3.9, "percent_of_heat_capacity_that_carries_half_the_heat": 0.55}, "frequency_below_which_heat_is_carried_cm-1": {"50%": 132, "90%": 175}, "percent_of_heat_by_frequency_cm-1": {"0 to 40": 6, "40 to 60": 10, "60 to 80": 5, "80 to 100": 8, "100 to 120": 12, "120 to 140": 14, "140 to 160": 23, "160 to 180": 15, "180 to 200": 3, "over 200": 5}, "percent_of_heat_by_branch": {"1": 13, "2": 19, "3": 22, "4": 14, "5": 15, "6": 12, "7 to 24": 4}, "modes_that_carry_the_most_heat": [{"branch": 3, "at": "q = (1/17, 0, 0)", "equivalent_wavevectors": 6, "frequency_cm-1": 46, "speed_km_per_s": 6.7, "lifetime_ps": 25, "percent_of_heat": 5.0}, {"branch": 2, "at": "q = (1/17, 0, 0)", "equivalent_wavevectors": 6, "frequency_cm-1": 28, "speed_km_per_s": 4.1, "lifetime_ps": 32, "percent_of_heat": 2.3}, {"branch": 5, "at": "q = (2/17, 1/17, 1/5)", "equivalent_wavevectors": 24, "frequency_cm-1": 116, "speed_km_per_s": 5.4, "lifetime_ps": 5.1, "percent_of_heat": 1.6}, {"branch": 5, "at": "q = (2/17, 1/17, 0)", "equivalent_wavevectors": 12, "frequency_cm-1": 115, "speed_km_per_s": 5.6, "lifetime_ps": 8.3, "percent_of_heat": 1.4}, {"branch": 4, "at": "q = (1/17, 1/17, 0)", "equivalent_wavevectors": 6, "frequency_cm-1": 78, "speed_km_per_s": 6.1, "lifetime_ps": 11, "percent_of_heat": 1.3}, {"branch": 1, "at": "q = (1/17, 0, 1/5)", "equivalent_wavevectors": 12, "frequency_cm-1": 32, "speed_km_per_s": 3.7, "lifetime_ps": 12, "percent_of_heat": 1.1}, {"branch": 3, "at": "q = (1/17, 0, 1/5)", "equivalent_wavevectors": 12, "frequency_cm-1": 52, "speed_km_per_s": 6.1, "lifetime_ps": 4.0, "percent_of_heat": 1.1}, {"branch": 6, "at": "q = (3/17, 1/17, 1/5)", "equivalent_wavevectors": 24, "frequency_cm-1": 148, "speed_km_per_s": 4.4, "lifetime_ps": 5.6, "percent_of_heat": 1.1}], "heat_capacity_weighted_anharmonic_linewidth_percent_of_frequency": 4.4, "that_linewidth_without_four_phonon_scattering_percent": 1.7, "cubic_forces_at_classical_thermal_displacements_percent_of_harmonic": 20, "four_phonon_percent_of_heat_carrying_phonons_scattering": 13, "tunnelling_percent_of_conductivity": 4}, "ground_state": {"method": "r²SCAN", "program": "dft", "energy_above_hull_meV_per_atom": 0, "magnetic_order": "none"}, "notes_on_the_results": {"notes": ["The conductivity would be 21% higher without four-phonon scattering, and 1% higher in the relaxation-time approximation.", "Our own correction for the longest sound waves, which phono3py's mesh samples poorly, gives 5% of the conductivity.", "The grains' walls are taken to scatter every phonon. The conductivity in grains includes 0.24 W/(m K) of tunnelling, which was calculated again with the walls' scattering added to the modes' widths. The values by axis within one grain include tunnelling.", "Tunnelling isn't calculated again for the mean values without four-phonon scattering and with one isotope of each element, but is held at 0.24 W/(m K).", "By the fitted force constants, the lowest optical mode at Γ is 59 cm⁻¹, moving the atoms mostly perpendicular to c, with 63% of its kinetic energy on Nb and 37% on S; and the lowest mode of the waves that double the cell, at A, is 40 cm⁻¹, moving the atoms mostly perpendicular to c, with 59% of its kinetic energy on Nb and 38% on S. A mode can be low because its atoms are heavy, so these shares needn't show which atom is held most loosely.", "At 600 K its phonons are strongly damped. Heat then also shifts their frequencies, which is left out, and can change the value by a third or more.", "A separate calculation of its harmonic spectrum, by frozen waves, found no imaginary mode at its own wavevectors.", "The remaining notes are on the crystal's structure and ground state.", "At its size, the gap in r²SCAN is typically 20 to 40% too narrow, by our tests, and can be under half the real one."]}, "run_times": {"this_property": ["Drawing of randomly displaced supercells: 1 s on 4 vCPUs (AMD EPYC).", "r²SCAN single point, 60 runs: from 6 s (32 atoms, 20 k-points) to 12 s (40 atoms, 24 k-points) on 16 vCPUs (AMD EPYC), summing to 8.4 min.", "r²SCAN single point, 22 runs: from 10 s (24 atoms, 18 k-points) to 20 s (32 atoms, 15 k-points) on 4 vCPUs (AMD EPYC), summing to 5.3 min.", "r²SCAN DFPT permittivity and Born charges with their ground state (8 atoms, 192 k-points, further k-points of its own for the field's response): 12 s on 16 vCPUs (AMD EPYC).", "phono3py and FourPhonon, phonon Boltzmann transport with three-phonon scattering and randomly sampled four-phonon processes, after a fit of force constants to given forces (8 atoms, 1,445 three-phonon q-points): 7.3 min on 16 vCPUs (AMD EPYC).", "Together these used 4.6 vCPU-hours."]}}